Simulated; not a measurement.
{"formula": "MgZrPtGa", "space_group": "F-43m", "property": "Bader charges", "method": {"name": "r²SCAN, with Bader's analysis of the density", "program": "our DFT code", "known_error": "In our tests on over 100 crystals, our DFT code's and VASP's mean charges of an element differed by 0.01 e in the median, and by about 0.3 e at most, in perchlorates, where our DFT code's match a calculation with all the electrons."}, "notes": ["A Bader charge is not an oxidation state: in a salt it's usually smaller, and in an alloy it also counts how the atoms share the space.", "Our own script averages the atoms' charges, and gives any maximum of the density on a bond between two like atoms of a non-metal or metalloid to those atoms.", "Electrons between the atoms, as in an electride, count as an atom's unless the density has a maximum there.", "The values leave out spin–orbit coupling."], "values": {"mean_charges_e": {"Mg": 1.6, "Zr": 1.54, "Pt": -2.27, "Ga": -0.88}, "mean_basin_volumes_Å3": {"Mg": 5.6, "Zr": 14.3, "Pt": 29.2, "Ga": 21.3}}, "structure": {"cell": {"a": 6.553}, "sites": [["Mg", "4a", 0, 0, 0], ["Zr", "4b", 0.5, 0.5, 0.5], ["Pt", "4c", 0.25, 0.25, 0.25], ["Ga", "4d", 0.75, 0.75, 0.75]], "relaxed_in": "r²SCAN", "starting_structure": "a calculated one from the Alexandria database"}, "ground_state": {"method": "r²SCAN", "program": "our DFT code", "energy_above_hull_meV_per_atom": 117, "magnetic_order": "none"}, "run_times": {"this_property": ["Our DFT code, r²SCAN single point with Bader charges (4 atoms, 14×14×14 k-mesh): 21 s on 4 vCPUs (Intel Xeon)."]}}